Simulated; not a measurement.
{"formula": "RuIn3", "space_group": "P4_2/mnm", "property": "large polarons", "method": {"name": "r²SCAN, by Fröhlich's model and Feynman's solution of it, from the band masses, the Born charges and the vibrations at Γ", "program": "dft", "known_error": "In our tests on six simple semiconductors and halides, the electrons' coupling lay within 20% of the value that follows from measurements in five (listed by Devreese, arXiv:cond-mat/0004497) and was half of it in CuCl (whose measured phonon we took from memory), and holes, edges of d or f bands and compounds of Pb, Bi or Po weren't tested."}, "notes": ["Spin–orbit coupling is left out. Where an edge is made of the levels of In, other than s levels, it can change that carrier's mass severalfold, and the other values change with the mass.", "Masses are in electron masses, at the polar phonons' energy from each band edge, and α is the Fröhlich coupling. The model leaves out short-range forces, which can trap a carrier whatever its α.", "Here k is in the reciprocal vectors of the cell that is given.", "The remaining notes are on the crystal's structure and ground state.", "In an intermetallic compound, boride, carbide or silicide of a transition metal, the gap in r²SCAN can be too wide as well as too narrow."], "caution": "Some of these results are doubtful; see the notes after them.", "structure": {"cell": {"a": 7.022, "c": 7.297}, "sites": [["Ru", "4f", 0.156, 0.156, 0], ["In", "4c", 0, 0.5, 0], ["In", "8j", 0.3448, 0.3448, 0.2636]], "relaxed_in": "r²SCAN", "starting_structure": "a calculated one from the Materials Project"}, "values": {"electron_frohlich_coupling": 0.386, "electron_polaron_binding_meV": 9.1, "electron_polaron_mass_m_e": 0.87, "hole_frohlich_coupling": 0.302, "hole_polaron_binding_meV": 7.2, "hole_polaron_mass_m_e": 0.37, "mean_longitudinal_polar_phonon_meV": 23}, "ground_state": {"method": "r²SCAN", "program": "dft", "energy_above_hull_meV_per_atom": 0, "magnetic_order": "none"}, "notes_on_the_results": {"notes": ["ε∞ is 21.76 and ε₀ is 36.1, and 1/ε∞ − 1/ε₀, as a mean over directions, is 0.0182. The longitudinal polar modes that screen most lie between 11 and 33 meV.", "Electrons, at a point near k = (0, 0, 0.4): the conductivity mass is 0.81, and α uses ⟨√m⟩² = 0.75. Summed over the polar modes, α is 0.39, and with a mean phonon of 23 meV the length √(ħ/2mω) is 14.7 Å. The polaron is bound by 9.1 meV, and its mass is 0.87. Another valley at a point near k = (0.32, 0.32, 0), 0.09 eV further from the gap, is left out.", "Holes, at a point near k = (0.46, 0.42, 0.5): the conductivity mass is 0.35, and α uses ⟨√m⟩² = 0.47. Summed over the polar modes, α is 0.30, and with a mean phonon of 24 meV the length √(ħ/2mω) is 18.6 Å. The polaron is bound by 7.2 meV, and its mass is 0.37. With the band's anisotropy, the coupling adds to the polaron's mass, to first order, as α = 0.39 would in a round band. By direction and band, the masses run from about 0.23 to 1.4 or more, so one mass stands for them only roughly.", "Each band within 0.12 eV of an edge is calculated out to 0.4 Å⁻¹ from it, and interpolated smoothly between the calculated directions. The conductivity mass is from the carriers' mean squared speed in those bands, by Boltzmann's weights. Their kT is set to two fifths of the phonons' energy, so that a parabolic band's current would be carried at that energy.", "For the coupling and the range of masses, a band is taken as a parabola in each direction, which understates α and the polaron's mass where it flattens further out. Where it doesn't reach the phonons' energy, the parabola is fitted where it comes nearest to that, and is rough. In the coupling, a split-off band counts by its Boltzmann factor at 300 K, or is left out if it's over 0.04 eV away and flat in some direction. A polaron's mass is the conductivity mass times the factor that Feynman's whole solution gives for the ellipsoid that best fits its band.", "With so narrow a calculated gap, ε∞ and a light band's mass can be far off, and the polarons' values with them."]}, "run_times": {"this_property": ["r²SCAN DFPT Γ-point phonons, permittivity and Born charges with their ground state (16 atoms, 108 k-points, 800-point k-mesh for the field's response in a reduced basis): 15 min on 16 vCPUs (AMD EPYC).", "r²SCAN single point with band energies, 2 runs (16 atoms, 108 k-points): 24 s (bands at 49 k-points) and 48 s (bands at 197 k-points) on 16 vCPUs.", "r²SCAN single point with band energies, 5 runs (16 atoms, 108 k-points): from 17 s (bands at 1 k-point) to 5.8 min (bands at 197 k-points) on 4 vCPUs, summing to 7.1 min.", "Together these used 4.8 vCPU-hours."]}}